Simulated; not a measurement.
{"formula": "C6H6BBrO2", "space_group": "P-1", "property": "effective masses", "method": {"name": "r²SCAN+rVV10 without spin–orbit coupling or phonons, as the bare bands' conductivity masses, averaged over each edge's carriers at 300 K", "program": "The DFT code and BoltzTraP2 26.3.1", "known_error": "We have no test on crystals of molecules, whose masses depend strongly on the functional, and whose real carriers often hop as small polarons."}, "notes": ["A carrier's mass is the harmonic mean over directions.", "The distance to the next band is the least at one k-point, among the states within 0.1 eV of the edge.", "Coordinates of k are in the reciprocal axes of the conventional cell.", "The remaining notes are on the crystal's structure and ground state.", "In a crystal of molecules, the gap in r²SCAN+rVV10 was typically 35 to 45% narrower than by G₀W₀ in our tests."], "values": {"electron_mass_mₑ": 2.2, "electron_masses_by_direction_mₑ": {"at 21° from [1−10]": 1.3, "at 11° from [110]": 2.5, "at 12° from c": 6.5}, "electron_density_of_states_mass_mₑ": 2.8, "effective_density_of_conduction_states_at_300_K_per_cm3": 1.2e+20, "conduction_bottom_at": "zone-boundary point k = (0.5, 0, −0.5)", "distance_to_the_next_conduction_band_eV": 0.01, "hole_mass_mₑ": 2.4, "hole_masses_by_direction_mₑ": {"along b": 1.1, "at 13° from the normal to the ab plane": 3.6, "at 3° from the normal to the bc plane": 17}, "hole_density_of_states_mass_mₑ": 4.0, "effective_density_of_valence_states_at_300_K_per_cm3": 2e+20, "valence_top_at": "zone-boundary point k = (0, 0, 0.5)", "distance_to_the_next_valence_band_eV": 0.04}, "structure": {"cell": {"a": 4.954, "b": 7.109, "c": 10.614, "alpha": 106.31, "beta": 96.27, "gamma": 99.84}, "sites": [["C", "2i", 0.0216, 0.1464, 0.1857], ["C", "2i", 0.0499, 0.8608, 0.3178], ["C", "2i", 0.1911, 0.1576, 0.7686], ["C", "2i", 0.2024, 0.0138, 0.8336], ["C", "2i", 0.26, 0.1593, 0.2744], ["C", "2i", 0.276, 0.0181, 0.3408], ["H", "2i", 0.2339, 0.5741, 0.9909], ["H", "2i", 0.3671, 0.2799, 0.784], ["H", "2i", 0.4108, 0.3701, 0.1], ["H", "2i", 0.391, 0.0282, 0.9011], ["H", "2i", 0.463, 0.0306, 0.4081], ["H", "2i", 0.438, 0.2825, 0.2939], ["B", "2i", 0.005, 0.3047, 0.1109], ["O", "2i", 0.2383, 0.4169, 0.0875], ["O", "2i", 0.2475, 0.6655, 0.9359], ["Br", "2i", 0.0732, 0.6639, 0.4063]], "relaxed_in": "r²SCAN+rVV10", "starting_structure": "a measured one from the Crystallography Open Database"}, "ground_state": {"method": "r²SCAN+rVV10", "program": "dft", "energy_above_hull_meV_per_atom": 182, "magnetic_order": "none"}, "notes_on_the_results": {"notes": ["The remaining notes are on the crystal's structure and ground state.", "Its volume ends 7% smaller than in the measured structure from which it began. The calculation leaves out thermal and zero-point expansion."]}, "run_times": {"this_property": ["r²SCAN+rVV10 single point with band energies, 5 runs (32 atoms, 30 k-points): from 18 s (bands at 86 k-points) to 32 s (bands at 320 k-points) on 16 vCPUs (Intel Xeon), summing to 2.0 min.", "BoltzTraP2, band interpolation and Boltzmann transport (32 atoms, 7 bands, 614 irreducible k-points): 7 s on 4 vCPUs (AMD EPYC).", "Together these used 33 vCPU-minutes."]}}